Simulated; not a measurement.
{"formula": "PrCdTl", "space_group": "P6_3/mmc", "property": "shifts of the vibrations at Γ with pressure", "method": {"name": "harmonic modes at Γ, from force constants by displacements in r²SCAN, in cells with 2% less and more volume, with the shape and atoms relaxed, in the same magnetic order", "program": "Our DFT code, with our own scripts for the modes and their slopes", "known_error": "In our only test on a metal, Sb, the slope was nearly twice the measured one, while in 14 insulators without moments, half of 62 measured slopes, all under 10 cm⁻¹ per GPa, were met within 0.4."}, "notes": ["A Grüneisen parameter is −d ln ν/d ln V, and a slope is that times the frequency over the bulk modulus, both at zero pressure and 0 K.", "A line whose frequency is imaginary or zero is given no shift.", "Under 50 cm⁻¹ neither a Grüneisen parameter nor a slope counts as a value, since a small error in the forces can change them much.", "In our tests, two codes' Grüneisen parameters differed by up to 0.15 for lines above 170 cm⁻¹, and mostly by up to 0.4 for those from 90 to 150, and none under 90 was compared. For a line near 90 cm⁻¹ that pressure softens fast, they were −5.9 and −4.4.", "A negative frequency is an imaginary one.", "The k-points can move a metal's low modes far: in our tests a denser mesh raised one by half in one metal, and made a large imaginary one real in another.", "The vibrations are calculated without spin–orbit coupling, which can shift them with such heavy atoms.", "Our tests of these vibrations against measurement had no crystal with a partly filled 4f shell in the core.", "The remaining notes are on the crystal's structure and ground state.", "A real form can lie above another if it is made at high pressure or temperature. DFT can also misrank two forms, as r²SCAN puts rutile above anatase, and hcp Co above bcc.", "Pr is calculated as trivalent, with its 4f electrons held in the core, so their moment and levels are left out. Its PAW file is pslibrary's, regenerated with an added f projector that was set by agreement with VASP.", "The ground state's values with spin–orbit coupling are our DFT code's without it, plus the changes that VASP finds in r²SCAN, since our DFT code can't add it with our PAW files that hold 4f electrons in the core."], "caution": "Some of these results are doubtful; see the notes after them.", "structure": {"cell": {"a": 4.972, "c": 7.659}, "sites": [["Pr", "2a", 0, 0, 0], ["Cd", "2c", "1/3", "2/3", 0.25], ["Tl", "2d", "1/3", "2/3", 0.75]], "relaxed_in": "r²SCAN", "starting_structure": "a calculated one from the Materials Project"}, "values": {"highest_mode_slope_cm-1_per_GPa": null, "highest_mode_gruneisen_parameter": null, "least_gruneisen_parameter_of_modes_from_50_cm-1": null, "modes": [{"frequency_cm-1": -74, "symmetry": "A2u", "allowed_in": "infrared", "gruneisen_parameter": null, "slope_cm-1_per_GPa": null, "kinetic_energy_and_motion": "Cd 57%, Tl 42%"}, {"frequency_cm-1": 25, "symmetry": "B1g", "allowed_in": "neither Raman nor infrared", "gruneisen_parameter": null, "slope_cm-1_per_GPa": null, "kinetic_energy_and_motion": "Cd 74%, Tl 26%"}, {"frequency_cm-1": 47, "symmetry": "B1g", "allowed_in": "neither Raman nor infrared", "gruneisen_parameter": null, "slope_cm-1_per_GPa": null, "kinetic_energy_and_motion": "Tl 74%, Cd 26%"}, {"frequency_cm-1": 59, "symmetry": "E2g", "allowed_in": "Raman", "gruneisen_parameter": null, "slope_cm-1_per_GPa": null, "kinetic_energy_and_motion": "Tl 68%, Cd 32%"}, {"frequency_cm-1": 85, "symmetry": "A2u", "allowed_in": "infrared", "gruneisen_parameter": null, "slope_cm-1_per_GPa": null, "kinetic_energy_and_motion": "Pr 68%, Cd 18%"}, {"frequency_cm-1": 87, "symmetry": "E2u", "allowed_in": "neither Raman nor infrared", "gruneisen_parameter": null, "slope_cm-1_per_GPa": null, "kinetic_energy_and_motion": "Pr 100%"}, {"frequency_cm-1": 103, "symmetry": "E1u", "allowed_in": "infrared", "gruneisen_parameter": null, "slope_cm-1_per_GPa": null, "kinetic_energy_and_motion": "Pr 68%, Tl 26%"}, {"frequency_cm-1": 128, "symmetry": "B2u", "allowed_in": "neither Raman nor infrared", "gruneisen_parameter": null, "slope_cm-1_per_GPa": null, "kinetic_energy_and_motion": "Pr 100%"}, {"frequency_cm-1": 142, "symmetry": "E1u", "allowed_in": "infrared", "gruneisen_parameter": null, "slope_cm-1_per_GPa": null, "kinetic_energy_and_motion": "Cd 70%, Tl 29%"}, {"frequency_cm-1": 143, "symmetry": "E2g", "allowed_in": "Raman", "gruneisen_parameter": null, "slope_cm-1_per_GPa": null, "kinetic_energy_and_motion": "Cd 68%, Tl 32%"}], "bulk_modulus_GPa": 55, "percent_change_of_axes_for_1_percent_of_volume": {"a": 0.2, "c": 0.6}}, "ground_state": {"method": "r²SCAN", "program": "our DFT code", "energy_above_hull_meV_per_atom": 53, "magnetic_order_without_4f_moments": "ferromagnetic", "kind_of_order_is_decided_in_this_method": false}, "notes_on_the_results": {"notes": ["The lines at 85 and 87 cm⁻¹ move too unevenly on the two sides to have a single slope. Squeezing and stretching give Grüneisen parameters of 0.04 and 2.41 at 85 cm⁻¹; −0.08 and 1.75 at 87 cm⁻¹. Any other figure for such a line is the mean of the two sides', and counts as no value.", "If it's really a metal, free electrons largely hide the infrared lines.", "Unless it comes from the unevenness of this run's forces, an imaginary frequency means that in r²SCAN the crystal would distort along that vibration. Moving the atoms along the vibration at 74i cm⁻¹ would lower the space group to P6_3mc.", "No shift counts as a value, since the structure comes out unstable.", "In at least one of the cells the forces are far from proportional to the displacements, so these figures are rough.", "Its harmonic spectrum, by frozen waves, has a mode of 76i cm⁻¹ at Γ, so the crystal may distort at 0 K, and all of this is for the undistorted structure. r²SCAN can invent an imaginary mode in a magnetic metal: in our test it gave a stable ferromagnet (hcp Co) a large one, in two programs.", "The remaining notes are on the crystal's structure and ground state.", "The crystal lies 53 meV per atom above another structure of this formula, one from OQMD in space group P6_3mc.", "DFT often gives a metal weak moments, outside its 4f shells, that the real one lacks, so this one's may not be real. In the real crystal, ordered 4f spins can induce such weak moments, and set their order."]}, "run_times": {"this_property": ["Our DFT code, r²SCAN relaxation in a fixed cell, 5 runs (6 atoms, 700 k-points, spin-polarised, 1 step): 11 to 14 s each on 16 vCPUs (AMD EPYC), summing to 62 s.", "Our DFT code, r²SCAN finite-difference Γ-point phonons with their ground state, 3 runs (6 atoms, 700 k-points, spin-polarised): 3.2 to 11 min each on 16 vCPUs (Intel Xeon), summing to 18 min.", "Together these used 5.2 vCPU-hours."]}}